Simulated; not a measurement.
{"formula": "Bi4MnS7", "space_group": "C2/m", "property": "orbital make-up of the electronic states", "method": {"name": "r²SCAN+rVV10, with Löwdin's projections of the states", "program": "our DFT code", "known_error": "In our tests on 61 crystals, our DFT code and VASP agreed within 0.05 eV on a centre and 1 point on a share nine times in ten, but another choice of orbitals often changes a share by 10 to 60% of itself, and typically moves a centre by 0.1 eV, or by 0.3 for an early metal's d and 0.7 for a metal's p."}, "notes": ["Our DFT code projects the states on free atoms' orbitals, made orthogonal by Löwdin's method, and our own script averages over energy, so counts and shares are approximate.", "A shell's centre is the mean energy of the middle 80% of its filled states, over all its element's atoms, and its marks are the means around their 10% and 90% points. Its count includes its share of the bonds, so a formally empty shell has one too.", "Energies are from the valence-band top, and states are counted down to −12 eV, or −17 for Bi 6s, Bi 6p and S 3p. A shell may have gaps between its marks, so its centre is a mean and needn't be a level. Weight in a distant band can pull a mark far out, and the centre too.", "The shares of the highest filled and the lowest empty state are means over any states that are degenerate with them. Those within 0.3 eV can differ, since a flatter band nearby can outweigh that state.", "The rest of the states lies in shells that aren't named, such as most elements' outer s, or in no orbital, as between the atoms. Most metals' empty p shells aren't projected on, so their neighbours' counts and shares take in part of that weight.", "These states are calculated without spin–orbit coupling, which would split Bi 6p, and could mix or swap the make-up of the band edges.", "The remaining notes are on the crystal's structure and ground state.", "The ground state's two gaps alone don't show whether spin–orbit coupling has inverted the bands.", "Without spin–orbit coupling, the gap in r²SCAN+rVV10 of a compound of Pb, Bi or Po can be far wider than the real one, as it is in PbTe and Bi₂Te₃.", "With spin–orbit coupling a gap in r²SCAN+rVV10 is usually too narrow, unless the bands are inverted, so it needn't be nearer the real one than the gap without.", "r²SCAN+rVV10 can choose the wrong magnetic order, or give one to a crystal that really has none."], "values": {"filled_shells": {"Bi 6s": {"electrons_per_atom": 1.9, "centre_eV": -10.48, "lower_mark_eV": -14.2, "upper_mark_eV": -3.5}, "Bi 6p": {"electrons_per_atom": 2.2, "centre_eV": null, "lower_mark_eV": null, "upper_mark_eV": -2.2}, "Mn 3d": {"electrons_per_atom": 5.3, "centre_eV": -2.95, "lower_mark_eV": -4.3, "upper_mark_eV": -1.1}, "S 3p": {"electrons_per_atom": 4.7, "centre_eV": -2.86, "lower_mark_eV": -5.5, "upper_mark_eV": -1.1}}, "shares_within_0.3_eV_of_the_valence_band_top_percent": {"S 3p": 62, "Mn 3d": 26, "Bi 6p": 4, "Bi 6s": 4, "the rest": 4}, "shares_within_0.3_eV_of_the_conduction_band_bottom_percent": {"Bi 6p": 68, "S 3p": 9, "Mn 3d": 1, "Bi 6s": 1, "the rest": 21}, "shares_of_the_highest_filled_state_percent": {"S 3p": 67, "Mn 3d": 25, "Bi 6s": 3, "Bi 6p": 2, "the rest": 3}, "shares_of_the_lowest_empty_state_percent": {"Bi 6p": 70, "S 3p": 4, "Mn 3d": 1, "Bi 6s": 1, "the rest": 24}}, "structure": {"cell": {"a": 12.802, "b": 3.957, "c": 11.845, "beta": 104.8}, "sites": [["Bi", "4i", 0.1198, 0, 0.4233], ["Bi", "4i", 0.3171, 0, 0.1624], ["Mn", "2a", 0, 0, 0], ["S", "2d", 0, 0.5, 0.5], ["S", "4i", 0.0314, 0, 0.8041], ["S", "4i", 0.2566, 0, 0.6438], ["S", "4i", 0.3517, 0, 0.9525]], "relaxed_in": "r²SCAN+rVV10", "starting_structure": "a calculated one from the Alexandria database"}, "ground_state": {"method": "r²SCAN+rVV10", "program": "our DFT code", "energy_above_hull_meV_per_atom": 5, "magnetic_order": "antiferromagnetic"}, "notes_on_the_results": {"notes": ["Part of Bi 6p lies far down, among the s bands, which pull its lower mark down to −12.9 eV, and can pull its centre too, which comes out at −4.86 eV, so neither is given as a value.", "The remaining notes are on the crystal's structure and ground state.", "The crystal's relaxation began in space group Cm with 12 atoms in the primitive cell, and ended within 0.03 Å of the higher symmetry of space group C2/m."]}, "run_times": {"this_property": ["Our DFT code, r²SCAN+rVV10 single point with density of states (24 atoms, 48 k-points, 360-point k-mesh for the density of states, spin-polarised): 6.1 min on 16 vCPUs (AMD EPYC)."]}}